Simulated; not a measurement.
{"material": "amorphous Si₅₉Al₄₁ oxynitride with 47% N", "family": "silicate glasses and oxynitrides", "design": {"base": "Si", "second": "Al", "second_percent": 41, "third": null, "third_percent": 0, "fourth": null, "fourth_percent": 0, "nitrogen": 47}, "nominal_atomic_percent": {"Al": 16.71, "N": 27.84, "O": 31.4, "Si": 24.05}, "method": "The learned potential PET-MAD-S 1.6 cooled 6 melts of about 101 atoms (starting temperature 3800 to 4300 K) at 85 to 94 K/ps, with its pressure corrected to DFT's, to 45% of their starting temperature, and then to 300 K in a few ps. r²SCAN+rVV10 then relaxed each glass's atoms and volume at 0 K. Springs kept the hot anions from pairing. So fast a quench leaves more disorder than a real glass has, and the composition may really crystallise or unmix. VASP then calculated the cells in r²SCAN+rVV10 at one k-point, without spin. A cell counts as relaxed if no force is over 0.15 eV/Å. A learned potential proposes how the ions follow a strain or a field, and directions in which it slides are pinned. That can leave one cell's modulus a fifth too high. The moduli are Voigt's averages, an upper bound. Neighbours are counted within 1.32 times the cation's usual distance to its three nearest anions, and their means are over the cations. The mean bond length averages each kind of bond's median. The formation energy is from the elements' crystals and molecules, whose runs had their own cutoff and k-meshes, with no correction. The electrons' responses are plain r²SCAN's. The spectrum is of independent electrons on a finer mesh, with the empty bands raised by HSE06's shift. Tauc's line is fitted where α is 30,000 to 200,000 per cm, and no gap is given where it ends well below the cells' lowest transitions. The index is at 633 nm, from ε∞ in a finite field, with that spectrum's dispersion.", "check_against_measurements": {"summary": "Against measurements on dense films and bulk glasses of oxides and oxynitrides, this method's mean error, and its root-mean-square error in a change, were: density 1% low and 5% (45 cases); Young's modulus 18% low and 21% (29 cases); index 1% high and 3% (34 cases); dielectric constant κ 3% low and 37% (76 cases); Tauc gap 13% low and 23% (31 cases, and 1 with no value). Over amorphous materials of all sorts, they were 1% high and 2% for 50 bond lengths, and 1% high and 13% for 53 coordination numbers. No formation energy or thermal conductivity was compared.", "properties": {"density": {"bar": "met", "least_change_taken_as_resolved": "12%"}, "Young's modulus": {"bar": "missed, with an error in a change of 21% (23% among films), against a bar of 11% and 64% for predicting no change", "least_change_taken_as_resolved": "26%"}, "refractive index": {"bar": "missed, with an error in a change of 4.1% among films, against a bar of 3.5% and 19% for predicting no change", "least_change_taken_as_resolved": "7%"}, "dielectric constant κ": {"bar": "missed, with an error in a change of 37% (45% among films), against a bar of 15% and 90% for predicting no change", "least_change_taken_as_resolved": "57%"}, "Tauc gap": {"bar": "missed, with an error in a change of 23%, against a bar of 9% and 39% for predicting no change", "least_change_taken_as_resolved": "26%"}, "mean bond length": {"bar": "missed, with an error in a change of 2.7% among films, against a bar of 2% and 22% for predicting no change", "least_change_taken_as_resolved": "4%"}, "mean coordination number": {"bar": "missed, with an error in a change of 13% (15% among films), against a bar of 10% and 69% for predicting no change", "least_change_taken_as_resolved": "17%"}}}, "density_g_per_cm3": {"mean": 2.931, "standard_error": 0.05, "cells": 6}, "youngs_modulus_gpa": {"mean": 177.7, "standard_error": 9.239, "cells": 6}, "refractive_index": {"mean": 1.813, "standard_error": 0.008, "cells": 4}, "static_dielectric_constant": {"mean": 8.02, "standard_error": 0.219, "cells": 4}, "tauc_gap_ev": {"mean": 5.116, "standard_error": 0.155, "cells": 4}, "mean_coordination": {"mean": 4.138, "standard_error": 0.02, "cells": 6}, "mean_bond_length_angstrom": {"mean": 1.761, "standard_error": 0.003, "cells": 6}, "formation_energy_ev_per_atom": {"mean": -2.093, "standard_error": 0.006, "cells": 6}, "reuss_lower_bound_on_youngs_modulus_gpa": 170.583, "neighbours": {"Al": {"N": {"number": 2.03, "median_distance_angstrom": 1.894}, "O": {"number": 2.297, "median_distance_angstrom": 1.818}}, "N": {"Al": {"number": 1.213, "median_distance_angstrom": 1.894}, "Si": {"number": 2.03, "median_distance_angstrom": 1.722}}, "O": {"Al": {"number": 1.221, "median_distance_angstrom": 1.818}, "Si": {"number": 1.274, "median_distance_angstrom": 1.648}}, "Si": {"N": {"number": 2.349, "median_distance_angstrom": 1.722}, "O": {"number": 1.658, "median_distance_angstrom": 1.648}}}, "spectrum": {"note": "Near and below the gap it includes the defect states that so fast a quench leaves.", "photon_energy_ev": [4.1, 4.6, 5.1, 5.6, 6.1, 6.6, 7.1, 7.6, 8.1], "epsilon_2": [0.0, 0.005, 0.032, 0.125, 0.288, 0.538, 0.881, 1.335, 1.916]}, "notes_on_the_results": {"remarks": ["HSE06's highest filled and lowest empty levels at Γ, which may be a defect's, lie 4.93, 4.31, 4.66, 4.73 eV apart in the cells. It puts the six levels on each side of the gap 0.94 eV further apart, on average, than r²SCAN does.", "Tauc's line is fitted to the cells' mean r²SCAN spectrum of independent electrons, raised by that much, where α is 30,000 to 200,000 cm⁻¹. α first reaches 10,000 cm⁻¹ at 5.35 eV and 100,000 cm⁻¹ at 6.80 eV.", "The cells' own indices are 1.825, 1.813, 1.822, 1.791, and those cells' mean density is 2.942 g/cm³."]}, "run_times": ["melt and quench on the learned potential PET-MAD-S 1.6 (with VASP's single points, to correct its pressure), 2 runs (101 to 103 atoms): 4,541 to 4,815 s each on 4 vCPUs (AMD EPYC).", "r²SCAN+rVV10 relaxation in VASP, 6 runs (98 to 103 atoms): 208 to 480 s each on 16 vCPUs (AMD EPYC, Intel Xeon).", "r²SCAN response to a field in VASP, 4 runs (98 to 103 atoms): 492 to 886 s each on 16 vCPUs (AMD EPYC, Intel Xeon).", "r²SCAN+rVV10 force constants in VASP, 4 runs (98 to 103 atoms): 321 to 739 s each on 16 vCPUs (AMD EPYC, Intel Xeon).", "r²SCAN+rVV10 elastic constants in VASP, 6 runs (98 to 103 atoms): 546 to 1,036 s each on 16 vCPUs (AMD EPYC, Intel Xeon).", "HSE06 levels in VASP, 4 runs (98 to 103 atoms): 85 to 160 s each on 16 vCPUs (AMD EPYC, Intel Xeon).", "r²SCAN optical spectrum in VASP, 4 runs (98 to 103 atoms): 363 to 975 s each on 16 vCPUs (AMD EPYC).", "melt and quench on the learned potential PET-MAD-S 1.6, 4 runs (98 to 103 atoms): 4,893 to 6,686 s each on 4 vCPUs (AMD EPYC, Intel Xeon)."]}